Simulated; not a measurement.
{"formula": "MnCu6Ga", "space_group": "P-6m2", "property": "relaxed structure and formation energy", "method": {"name": "r²SCAN", "program": "dft", "known_error": "On magnetic metals in our tests, it missed measured formation enthalpies by 0.08 eV per atom and volumes by 2% on average. Its competing phases and elements may have used any of our builds. Put on one zero, their energies agreed within 0.13 meV per atom in nine of ten, but about one magnetic run in fifty ended in another state."}, "notes": ["A learned potential took the relaxation's first steps, and DFT finished it. No distortion of lower symmetry was looked for, except any that an order of spins or orbitals brings, so the crystal may be unstable against one.", "The hull is built from a list of measured and predicted phases of these elements, in the same method. Most of those were relaxed by a learned potential and then loosely by DFT, which in a few left the potential's cell as it was.", "In our tests the cohesive energies of 22 transition metals missed by 0.4 eV per atom on average, and a compound carries its elements' errors in proportion.", "The states at the Fermi level are averaged over about 0.1 eV.", "A label such as Cu1 counts that element's sites, in the structure's order.", "The formation energy is relative to antiferromagnetic δ-Mn (lower in r²SCAN than its usual form), fcc Cu and α-Ga.", "Our list of phases has no other structure of this formula, so none was compared.", "r²SCAN can give a metal moments that are too large, or that the real one lacks, and can choose the wrong order."], "caution": "Some of these results are doubtful; see the notes after them.", "structure": {"cell": {"a": 5.166, "c": 4.234}, "sites": [["Mn", "1a", 0, 0, 0], ["Cu", "3j", 0.5019, 0.4981, 0], ["Cu", "3k", 0.8311, 0.1689, 0.5], ["Ga", "1d", "1/3", "2/3", 0.5]], "relaxed_in": "r²SCAN", "before_relaxation": {"source": "a calculated one from the Alexandria database", "space_group": "P-6m2", "cell": {"a": 5.198, "c": 4.306}, "sites": [["Mn", "1a", 0, 0, 0], ["Cu", "3j", 0.5015, 0.4985, 0], ["Cu", "3k", 0.8328, 0.1672, 0.5], ["Ga", "1d", "1/3", "2/3", 0.5]]}}, "values": {"formation_energy_eV_per_atom": -0.045, "energy_above_hull_meV_per_atom": 48, "cohesive_energy_eV_per_atom": 3.72, "band_gap_eV": 0.0, "states_at_fermi_level_per_eV_per_atom": 0.29, "unenhanced_sommerfeld_coefficient_mJ_per_K2_per_mol_of_atoms": 0.69, "density_g_per_cm3": 8.58, "volume_Å3_per_atom": 12.23, "magnetic_order": "antiferromagnetic", "kind_of_order_is_decided_in_this_method": true, "net_moment_μB_per_formula_unit": 0.0, "dimensions_of_bonding": 3, "is_polar": false, "nearest_neighbours_Å": {"Cu–Cu": 2.55, "Cu–Ga": 2.58, "Mn–Cu": 2.58}, "neighbours": {"Mn": "12 Cu (6 at 2.58 and 6 at 2.60 Å) [anticuboctahedron]", "Cu1": "8 Cu (2 at 2.55, 4 at 2.58 and 2 at 2.61 Å), 2 Mn at 2.58 Å and 2 Ga at 2.60 Å [anticuboctahedron]", "Cu2": "8 Cu (2 at 2.55, 4 at 2.58 and 2 at 2.62 Å), 2 Ga at 2.58 Å and 2 Mn at 2.60 Å [anticuboctahedron]", "Ga": "12 Cu (6 at 2.58 and 6 at 2.60 Å) [anticuboctahedron]"}, "shortest_distances_of_other_pairs_Å": {"Mn–Ga": 3.66}, "lowest_mixture_of_other_formulas": [{"formula": "Cu5Ga", "space_group": "P-62m", "share_of_atoms": 0.375, "formation_energy_eV_per_atom": -0.075, "structure_is_by_analogy": true}, {"formula": "Mn2Cu3Ga", "space_group": "R-3m", "share_of_atoms": 0.375, "formation_energy_eV_per_atom": -0.174, "structure_is_from": "the Materials Project"}, {"formula": "Cu", "share_of_atoms": 0.25}], "energy_above_that_mixture_meV_per_atom": 48}, "notes_on_the_results": {"notes": ["A non-collinear magnetic order, of which none was calculated, is likely to be lower.", "In its magnetic order, a distortion strains the crystal by up to 0.4% and shifts atoms by up to 0.01 Å, which is averaged out in the structure that is given.", "Its electrons could fill whole bands, but these overlap the next by at least 1.13 eV."]}, "run_times": {"relaxation_and_ground_state": ["The learned potential PET-OMat, first guess at the structure, which DFT may not use (8 atoms): 8 s on 4 vCPUs (AMD EPYC).", "r²SCAN single point, 7 runs (spin-polarised): from 11 s (8 atoms, 150 k-points) to 47 s (8 atoms, 1,200 k-points) on 4 vCPUs (AMD EPYC), summing to 2.8 min.", "r²SCAN single point, 4 runs (16 atoms, spin-polarised): from 19 s (240 k-points, light settings) to 46 s (500 k-points) on 16 vCPUs (AMD EPYC), summing to 1.9 min.", "r²SCAN relaxation, 4 runs (spin-polarised): from 14 s (8 atoms, 441 k-points, 5 steps) to 65 s (16 atoms, 500 k-points, 4 steps) on 16 vCPUs (AMD EPYC), summing to 2.2 min.", "r²SCAN relaxation (16 atoms, 180 k-points, spin-polarised, 6 steps): 6.5 min on 16 vCPUs (AMD EPYC).", "r²SCAN relaxation (16 atoms, 500 k-points, spin-polarised, 6 steps): 7.3 min on 32 vCPUs (AMD EPYC).", "r²SCAN single point, 2 runs (16 atoms, 500 k-points, spin-polarised): 2.1 to 2.6 min each on 16 vCPUs (AMD EPYC).", "r²SCAN single point with band energies (16 atoms, 500 k-points, bands at 228 k-points, spin-polarised): 90 s on 16 vCPUs (AMD EPYC).", "Together these used 8.6 vCPU-hours."]}}